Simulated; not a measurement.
{"formula": "Ga2Al2GeO8", "space_group": "C2/m", "property": "refractive index and optical absorption", "method": {"name": "r²SCAN by independent particles, moved to HSE06's gap, without excitons, local fields, phonons or spin–orbit coupling", "program": "dft", "known_error": "In our tests on 54 crystals with direct gaps over 1.2 eV, it missed the refractive index measured below the gap by 3% on average, while Abbe numbers were about a quarter too high, and absorption near the edge was often only half the measured."}, "notes": ["The remaining notes are on the crystal's structure and ground state.", "The gap in r²SCAN is typically 20 to 30% too narrow, by our tests."], "values": {"refractive_index_at_long_wavelengths": 1.77, "electronic_permittivity": 3.12, "refractive_index_at_589_nm": 1.79, "refractive_index_at_589_nm_by_polarisation": {"at 23° from a": 1.77, "at 12° from c": 1.79, "along b": 1.8}, "birefringence_at_long_wavelengths": 0.025, "birefringence_at_589_nm": 0.023, "abbe_number": 58, "onset_of_direct_absorption_at_1_per_μm_eV": 5.48, "onset_above_band_gap_eV": 0.51, "onset_of_direct_absorption_at_10_per_μm_eV": 6.18, "direct_absorption_at_589_nm_per_μm": 0, "efficiency_of_an_ideal_solar_cell_0.5_μm_thick_by_direct_absorption_percent": 0.0}, "structure": {"cell": {"a": 11.919, "b": 2.943, "c": 9.282, "beta": 125.06}, "sites": [["Ga", "4i", 0.4603, 0, 0.2836], ["Al", "4i", 0.2438, 0, 0.6362], ["Ge", "2a", 0, 0, 0], ["O", "4i", 0.1155, 0, 0.6905], ["O", "4i", 0.1596, 0, 0.2228], ["O", "4i", 0.3517, 0, 0.5364], ["O", "4i", 0.4339, 0, 0.0677]], "relaxed_in": "r²SCAN", "starting_structure": "a calculated one from the Open Quantum Materials Database"}, "ground_state": {"method": "r²SCAN", "program": "dft", "energy_above_hull_meV_per_atom": 5, "magnetic_order": "none"}, "notes_on_the_results": {"notes": ["Every transition is moved up by 1.19 eV, which makes the least direct gap 5.02 eV, as in HSE06. The band gap in HSE06 is 4.97 eV, and without phonons nothing is absorbed between the two.", "The transition across r²SCAN's least direct gap, at Γ, is forbidden or nearly so: its Kane energy 2|p|²/m is under 0.01 eV. The first transition at that point whose mean Kane energy is 1 eV or more lies 0.42 eV higher.", "Direct absorption that is under 1 per μm, but can still matter in a thick piece, begins at the least direct gap of 5.02 eV.", "Some polarisation reaches 1 per μm at 5.44 eV, and at 5.88 eV all of them do, a spread of 0.44 eV. The first polarisation lies at 55° from a and the last along b, 90° apart.", "The onsets share the error of HSE06's gap. In our tests on crystals other than halides to which it gave 4 to 6 eV, HSE06 missed 14 measured band gaps by 0.4 eV on average, nearly always too narrow, and 28 edges of absorption by as much, either way."]}, "run_times": {"this_property": ["HSE06 single point with band energies (13 atoms, 48 k-points, bands at 3 k-points): 14 s on 16 vCPUs (AMD EPYC).", "r²SCAN single point with independent-particle optics, 2 runs (13 atoms, 120 k-points): 12 s (1 k-point for the optics, 21 empty bands) and 4.7 min (33 empty bands) on 4 vCPUs (AMD EPYC).", "Together these used 23 vCPU-minutes."]}}